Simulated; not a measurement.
{"formula": "Ba2CuF6", "space_group": "Cmce", "property": "magnetic ordering temperature, exchange couplings and magnons", "method": {"name": "r²SCAN fit to collinear orders' energies, with a classical Monte Carlo", "program": "The DFT code and UppASD 6.0.2", "known_error": "On insulators in our tests, it came within a quarter of the measured ordering temperature for 8 of 17, and was mostly too high."}, "notes": ["These values belong to the calculated collinear order, which may well not be the real one, and another order would have others.", "The couplings are from the energies of collinear orders, with the relaxed crystal held. 15 runs were made, in cells of up to 36 atoms. The k-meshes have 16 to 36 points.", "The Curie–Weiss temperature is much rougher than an ordering temperature, and can have the wrong sign where couplings compete.", "With the same couplings, quantum spins S would have mean-field and Curie–Weiss temperatures (S + 1)/S times as large as these classical ones.", "The remaining notes are on the crystal's structure and ground state.", "r²SCAN can choose the wrong magnetic order, or give one to a crystal that really has none."], "caution": "Some of these results are doubtful; see the notes after them.", "structure": {"cell": {"a": 15.785, "b": 5.831, "c": 5.924}, "sites": [["Ba", "8d", 0.35, 0, 0], ["Cu", "4a", 0, 0, 0], ["F", "8d", 0.1188, 0, 0], ["F", "8e", 0.25, 0.248, 0.25], ["F", "8f", 0, 0.2843, 0.1687]], "relaxed_in": "r²SCAN", "starting_structure": "a measured one from the Crystallography Open Database"}, "values": {"curie_temperature_K": null}, "ground_state": {"method": "r²SCAN", "program": "dft", "energy_above_hull_meV_per_atom": 0, "magnetic_order": "ferromagnetic", "kind_of_order_is_decided_in_this_method": false}, "notes_on_the_results": {"notes": ["This fit gave KCuF₃ five times its measured temperature, so with spins on Cu none of the figures below is given as a value.", "They are fitted to E = −Σ J e·e over pairs of unit vectors, so a positive J favours parallel spins. There are 6 couplings, out to 8.4 Å, which take in those of longer bonds. Of the couplings, 2 are too small to tell from none, and taken as none. The fit has no separate term for one bond within that reach. The fit misses the energies by 0.02 meV per spin, where those energies span 15 meV per spin. The spins are Cu 1.0 μB, by the orders' net moments.", "The chief couplings in meV, each with the first atom's number of such neighbours: Cu–Cu +3.63 (4 at 4.16 Å), +0.10 (2 at 5.83 Å), +0.12 (2 at 5.92 Å), −0.24 (2 at 8.31 Å).", "All of one atom's couplings add up to: Cu +14.5 meV.", "In the model this order is stable against every small turn, so no spiral, canting or other order lies lower.", "In a classical Monte Carlo (UppASD) it orders at 23 K, against 56 K in mean field. Its layers or chains are hardly coupled, or their couplings cancel, and a lone layer or chain of such spins never quite orders. So the Monte Carlo's figure is only an estimate: the temperature at which the order spreads across the finite sample that was simulated, or across one of its layers. Whether and where the real crystal orders would depend on its anisotropy and on quantum fluctuations, which are left out. The Curie–Weiss temperature is +56 K.", "Magnons, by UppASD's linear spin-wave theory without anisotropy: their band is 58 meV wide, and some spins twist almost freely, at least in one direction, so no stiffness is given for the long waves.", "The remaining notes are on the crystal's structure and ground state.", "The crystal's relaxation moved far from the starting structure.", "The magnetic order is undecided, since the lowest states are too close to rank with confidence.", "Without a U, the gap in r²SCAN of a compound with moments on an open d shell can be several times too narrow."]}, "run_times": {"this_property": ["r²SCAN single point, 8 runs (36 atoms, spin-polarised): from 13 s (18 k-points) to 39 s (24 k-points) on 16 vCPUs, summing to 3.5 min.", "r²SCAN single point, 7 runs (spin-polarised): from 23 s (18 atoms, 36 k-points) to 1.7 min (36 atoms, 18 k-points) on 4 vCPUs, summing to 7.1 min.", "UppASD, classical Heisenberg Monte Carlo temperature scan with the model's ground state and spin waves (2 spins and 10 couplings per cell, supercells of some thousands of spins): 22 s on 16 vCPUs (AMD EPYC).", "Together these used 90 vCPU-minutes."]}}